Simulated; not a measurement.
{"formula": "Cu2Mg7O9", "space_group": "P-1", "property": "phonon spectrum", "method": {"name": "harmonic phonons by finite displacements in r²SCAN", "program": "The DFT code for the forces and phonopy 4.13 for the interpolation, with our own scripts for the force constants and sums", "known_error": "In our tests of r²SCAN on magnetic insulators, mostly with a U, the highest optical frequency at Γ, without any longitudinal shift, was typically 1% from the measured one and at worst 35% (17 crystals), and the entropy, which lacks the spins' part, up to 22% too low (4)."}, "notes": ["The force constants are from frozen waves at 12 distinct wavevectors, on a superlattice that is at least 12 Å across.", "The LO–TO splitting is from Born charges and ε∞ found by perturbation theory with PBEsol+U, on the crystal as relaxed in PBEsol+U, with a U of 7 eV on Cu, so the longitudinal modes and the highest frequency are less sure than the rest.", "The optical frequencies at Γ are without the shift of the longitudinal modes.", "The sums over the modes are given whether or not the crystal survives to each temperature, and leave out anharmonicity, thermal expansion and the spins' part.", "An instability between the calculated wavevectors could be missed, as could a weak one to a uniform strain.", "The Debye temperature is that of a Debye spectrum with the same mean frequency, and can lie far from the usual one, which rests on the sound waves.", "The dispersion's lines are in the reciprocal axes of the conventional cell, and run from Γ up to the wave that doubles the primitive cell. A point with * is interpolated, which is least sure for the lowest branches, and can make a real mode imaginary. At ζ = 0 the longitudinal modes have their shift for that direction.", "Wavevectors q are in the reciprocal axes of the conventional cell.", "The remaining notes are on the crystal's structure and ground state.", "r²SCAN can choose the wrong magnetic order, or give one to a crystal that really has none."], "caution": "The crystal's structure or ground state is in some doubt; see the notes after the results.", "values": {"has_imaginary_modes": false, "highest_frequency_cm-1": 678, "optical_frequencies_at_gamma_cm-1": [136, 157, 174, 176, 192, 196, 212, 217, 226, 234, 239, 249, 249, 268, 273, 278, 288, 302, 309, 317, 329, 341, 343, 353, 362, 363, 372, 379, 386, 393, 405, 413, 420, 424, 430, 438, 440, 449, 449, 468, 484, 495, 509, 540, 553, 560, 561, 579, 610, 622, 646], "highest_longitudinal_frequency_at_gamma_cm-1": 678, "frequencies_at_zone_boundary_cm-1": {"q = (0, 0, 1/2)": [95, 98, 108, 112, 159, 161, 173, 180, 215, 216, 228, 233, 241, 242, 250, 255, 257, 264, 270, 275, 293, 300, 308, 333, 334, 348, 355, 358, 370, 374, 377, 393, 396, 417, 422, 425, 429, 430, 437, 446, 462, 463, 475, 475, 511, 537, 559, 562, 585, 589, 593, 607, 636, 667], "q = (0, 1/2, 0)": [97, 99, 108, 112, 148, 165, 184, 187, 205, 206, 227, 227, 233, 238, 243, 254, 259, 266, 270, 274, 309, 311, 312, 330, 338, 338, 348, 360, 363, 375, 380, 390, 399, 408, 412, 421, 422, 431, 437, 438, 466, 487, 501, 502, 507, 530, 540, 544, 566, 587, 608, 618, 639, 674], "q = (0, 1/2, 1/2)": [116, 123, 138, 151, 158, 159, 172, 176, 195, 201, 209, 220, 241, 249, 258, 258, 264, 265, 275, 294, 299, 307, 313, 318, 321, 331, 343, 352, 358, 364, 372, 387, 397, 410, 417, 420, 438, 446, 450, 464, 465, 472, 495, 499, 509, 528, 553, 553, 567, 573, 609, 621, 633, 658], "q = (1/2, 0, 0)": [158, 163, 182, 195, 197, 204, 237, 240, 260, 271, 276, 290, 292, 292, 297, 298, 315, 320, 321, 328, 339, 340, 345, 362, 368, 376, 379, 392, 396, 408, 409, 425, 429, 430, 435, 445, 452, 458, 470, 473, 484, 487, 487, 491, 494, 511, 511, 547, 547, 565, 569, 570, 577, 581], "q = (1/2, 0, 1/2)": [159, 163, 176, 190, 194, 202, 232, 251, 253, 271, 271, 282, 287, 297, 302, 303, 308, 316, 316, 326, 342, 348, 358, 368, 374, 379, 386, 394, 396, 402, 411, 419, 425, 429, 440, 447, 455, 457, 466, 467, 472, 476, 479, 494, 502, 508, 527, 542, 557, 562, 566, 573, 576, 578], "q = (1/2, 1/2, 1/2)": [161, 162, 177, 194, 195, 202, 234, 244, 248, 273, 276, 288, 290, 297, 301, 304, 309, 312, 324, 331, 334, 348, 354, 361, 368, 371, 381, 391, 392, 402, 413, 417, 420, 440, 441, 450, 457, 458, 462, 473, 478, 479, 486, 490, 505, 523, 524, 544, 549, 557, 560, 567, 578, 583], "q = (1/2, 1/2, 0)": [161, 162, 181, 195, 197, 210, 238, 244, 265, 265, 271, 287, 290, 297, 301, 304, 315, 315, 320, 325, 325, 332, 347, 360, 368, 373, 380, 389, 400, 410, 415, 427, 428, 430, 441, 444, 445, 462, 470, 473, 477, 483, 494, 495, 502, 522, 525, 541, 542, 559, 565, 565, 578, 582]}, "dispersion_cm-1": {"(ζ, 0, 0)": {"ζ = 0": [0, 0, 0, 136, 159, 174, 176, 192, 199, 212, 217, 226, 239, 245, 249, 251, 268, 277, 278, 302, 309, 311, 317, 329, 343, 353, 357, 362, 370, 373, 379, 386, 394, 406, 413, 420, 430, 436, 439, 448, 449, 468, 484, 495, 498, 539, 553, 558, 561, 579, 610, 622, 645, 648], "ζ = 1/4": [116, 138, 152, 161, 185, 199, 214, 224, 234, 242, 253, 256, 262, 268, 276, 294, 299, 306, 317, 321, 325, 334, 341, 346, 356, 368, 376, 379, 386, 391, 398, 402, 410, 416, 422, 423, 434, 441, 449, 460, 468, 473, 486, 490, 514, 526, 536, 547, 549, 558, 564, 588, 621, 642], "ζ = 1/2": [158, 163, 182, 195, 197, 204, 237, 240, 260, 271, 276, 290, 292, 292, 297, 298, 315, 320, 321, 328, 339, 340, 345, 362, 368, 376, 379, 392, 396, 408, 409, 425, 429, 430, 435, 445, 452, 458, 470, 473, 484, 487, 487, 491, 494, 511, 511, 547, 547, 565, 569, 570, 577, 581]}, "(0, ζ, 0)": {"ζ = 0": [0, 0, 0, 136, 158, 174, 176, 192, 198, 212, 217, 227, 239, 244, 249, 251, 269, 275, 278, 295, 302, 309, 324, 329, 341, 343, 353, 362, 366, 374, 379, 386, 395, 406, 416, 420, 430, 436, 440, 442, 449, 465, 484, 495, 503, 539, 553, 560, 561, 574, 610, 622, 642, 662], "ζ = 1/4*": [52, 57, 101, 130, 146, 155, 179, 194, 200, 205, 222, 233, 236, 240, 246, 258, 265, 270, 281, 290, 301, 309, 317, 332, 334, 344, 344, 358, 365, 369, 380, 392, 403, 406, 408, 423, 425, 431, 439, 450, 458, 467, 492, 499, 512, 529, 546, 554, 560, 588, 608, 617, 642, 668], "ζ = 1/2": [97, 99, 108, 112, 148, 165, 184, 187, 205, 206, 227, 227, 233, 238, 243, 254, 259, 266, 270, 274, 309, 311, 312, 330, 338, 338, 348, 360, 363, 375, 380, 390, 399, 408, 412, 421, 422, 431, 437, 438, 466, 487, 501, 502, 507, 530, 540, 544, 566, 587, 608, 618, 639, 674]}, "(0, 0, ζ)": {"ζ = 0": [0, 0, 0, 136, 158, 174, 176, 192, 197, 212, 217, 226, 237, 239, 249, 252, 268, 276, 278, 291, 302, 309, 318, 329, 342, 343, 353, 362, 363, 373, 379, 386, 398, 406, 420, 423, 430, 431, 439, 444, 449, 462, 484, 495, 505, 539, 553, 560, 561, 577, 610, 622, 645, 652], "ζ = 1/4*": [50, 57, 95, 128, 151, 159, 175, 193, 202, 213, 227, 232, 237, 243, 244, 257, 264, 271, 274, 291, 295, 306, 312, 321, 341, 345, 354, 362, 365, 370, 378, 388, 403, 412, 419, 425, 429, 434, 436, 442, 452, 465, 481, 484, 509, 539, 554, 566, 571, 575, 609, 612, 642, 659], "ζ = 1/2": [95, 98, 108, 112, 159, 161, 173, 180, 215, 216, 228, 233, 241, 242, 250, 255, 257, 264, 270, 275, 293, 300, 308, 333, 334, 348, 355, 358, 370, 374, 377, 393, 396, 417, 422, 425, 429, 430, 437, 446, 462, 463, 475, 475, 511, 537, 559, 562, 585, 589, 593, 607, 636, 667]}}, "density_of_states": {"bin_width_cm-1": 40, "percent_of_modes": [0, 0, 1, 4, 6, 6, 9, 10, 9, 10, 11, 10, 6, 7, 6, 3, 1]}, "mean_frequency_cm-1": 371, "mean_frequency_by_element_cm-1": {"Cu": 204, "Mg": 343, "O": 431}, "debye_temperature_of_the_mean_frequency_K": 713, "widest_gap_cm-1": 0, "zero_point_energy_meV_per_atom": 69.1, "vibrational_free_energy_meV_per_atom": {"50 K": 69, "100 K": 68, "200 K": 63, "298 K": 50, "600 K": -24, "1000 K": -178}, "vibrational_entropy_J_per_K_mol_atoms": {"50 K": 0.3, "100 K": 2.2, "200 K": 8.9, "298 K": 15.6, "600 K": 30.6, "1000 K": 42.8}, "isochoric_heat_capacity_J_per_K_mol_atoms": {"50 K": 1.0, "100 K": 5.4, "200 K": 14.4, "298 K": 19.0, "600 K": 23.2, "1000 K": 24.3}, "isochoric_specific_heat_at_298_K_J_per_g_K": 0.774, "mean_on_site_force_constant_N_per_m": {"Cu": 186, "Mg": 186, "O": 188}, "rms_displacement_along_one_axis_at_298_K_Å": {"Cu": 0.065, "Mg": 0.066, "O": 0.067}, "rms_displacement_along_one_axis_at_0_K_Å": {"Cu": 0.039, "Mg": 0.048, "O": 0.052}, "rms_displacement_by_axis_at_298_K_Å": {"Cu": {"a": 0.07, "b": 0.064, "c": 0.061}, "Mg": {"a": 0.068, "b": 0.067, "c": 0.064}, "O": {"a": 0.069, "b": 0.068, "c": 0.065}}}, "structure": {"cell": {"a": 3.015, "b": 7.309, "c": 7.769, "alpha": 90.78, "beta": 98.83, "gamma": 93.35}, "sites": [["Cu", "2i", 0.1089, 0.6661, 0.2222], ["Mg", "1a", 0, 0, 0], ["Mg", "2i", 0.2341, 0.3334, 0.4474], ["Mg", "2i", 0.337, 0.0022, 0.6701], ["Mg", "2i", 0.4321, 0.6674, 0.8875], ["O", "1c", 0, 0.5, 0], ["O", "2i", 0.122, 0.1654, 0.2243], ["O", "2i", 0.2166, 0.8338, 0.442], ["O", "2i", 0.2824, 0.5081, 0.6632], ["O", "2i", 0.4987, 0.838, 0.1052]], "relaxed_in": "r²SCAN", "starting_structure": "a calculated one from the Alexandria database"}, "ground_state": {"method": "r²SCAN", "program": "dft", "energy_above_hull_meV_per_atom": 47, "magnetic_order": "antiferromagnetic"}, "notes_on_the_results": {"notes": ["The zone's boundary is listed only where a wave doubles the cell. The softest mode there has 47% of its kinetic energy on Cu, 29% on Mg and 23% on O.", "The spectrum has no gap wider than 6 cm⁻¹.", "The forces are those of its calculated antiferromagnetic order at 0 K.", "The remaining notes are on the crystal's structure and ground state.", "The crystal's relaxation began in space group C2/m with 18 atoms in the primitive cell, and didn't keep that symmetry.", "Against the structure on which the magnetic orders were first compared, the lowest one's relaxation strains the crystal by up to 4.7% and shifts atoms by up to 0.16 Å.", "Without a U, the gap in r²SCAN of a compound with moments on an open d shell can be several times too narrow."]}, "run_times": {"this_property": ["r²SCAN single point, 367 runs (spin-polarised): from 31 s (18 atoms, 192 k-points) to 4.1 min (72 atoms, 48 k-points) on 16 vCPUs, summing to 10 h.", "PBEsol+U single point, 4 runs (spin-polarised): from 20 s (36 atoms, 36 k-points) to 84 s (36 atoms, 120 k-points) on 16 vCPUs (AMD EPYC), summing to 2.7 min.", "PBEsol+U search for the lowest filling of the orbitals (36 atoms, 8 k-points, spin-polarised, light settings): 1.9 min on 4 vCPUs (AMD EPYC).", "PBEsol+U relaxation (36 atoms, 36 k-points, spin-polarised, 6 steps): 44 s on 16 vCPUs (AMD EPYC).", "PBEsol+U single point with band energies, 3 runs (18 atoms, 240 k-points, spin-polarised): from 31 s (bands at 15 k-points) to 53 s (bands at 202 k-points) on 16 vCPUs (AMD EPYC), summing to 2.2 min.", "PBEsol+U DFPT permittivity and Born charges with their ground state (18 atoms, 96 k-points, 384-point k-mesh for the field's response in a reduced basis, spin-polarised): 5.3 min on 32 vCPUs (Intel Xeon).", "phonopy, phonon spectrum and thermal properties from given force constants (18 atoms): 12 s on 4 vCPUs (AMD EPYC).", "phonopy, phonon density of states from given force constants (18 atoms): 6 s on 4 vCPUs (AMD EPYC).", "phonopy, phonon dispersion from given force constants (18 atoms): 3 s on 4 vCPUs (AMD EPYC).", "Together these used 169 vCPU-hours."]}}